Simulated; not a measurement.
{"material": "amorphous Ga₂O₃ on 4H-SiC", "family": "amorphous insulators on GaN and silicon carbide", "design": {"channel": "4H-SiC", "host": "Ga", "guest": null, "share": 0.1, "nitrogen": 0}, "what": "one periodic stack of amorphous Ga₂O₃ and 4H-SiC(0001), with two interfaces", "formula": "Ga46C120H24O81Si120", "method": "Quenched from the melt with the learned potential PET-MAD, and partly relaxed in r²SCAN with the channel's inner planes held. The barriers use this stack's line-up, HSE06 edges for the channel, and dielectric-dependent PBE0 edges for the vibrating glass. The channel is two mirrored halves, whose backs are capped with hydrogen and face each other across a gap.", "check_against_measurements": {"summary": "Barriers for holes were compared with 18 photoemission values from three groups, mostly of simple oxides on GaN. A change of insulator within one group's values was 0.63 eV off, against 1.03 eV for predicting no change, but among the metal oxides alone it was hardly better than predicting no change. Barriers for electrons failed the same check (1.6 eV off, no better than no change), and oxynitrides, the interface's own dipole and the other properties are unchecked.", "properties": {"barrier for holes": {"bar": "missed, with an error in a change of 0.63 eV, where 0.5 was allowed and predicting no change gives 1.03", "least_change_taken_as_resolved": "0.65 eV"}}, "failed": {"barrier for electrons": "an error in a change of 1.63 eV, against a bar of 0.50 and 1.60 for predicting no change"}}, "known_limit": "Against 12 measured cases on GaN and SiC, ten of this method's conduction edges were within about 0.8 eV, as often high as low. MgO's was about 3 eV too low, and that of an oxide of Al and Ti 1.5 eV too high. So a change in the barrier for electrons between insulators was no better than predicting none.", "caveats": ["By our own rule, a cell is partly crystallised if its cations' strongest Bragg peak is over half a perfect crystal's. Glassy ones have 0.15 to 0.4 of it, and some lie between.", "The hybrid's gaps of these glasses can miss those of real films by about 2 eV either way. Silica's is 9.9 eV against a measured 8.9 (Afanas'ev and Stesmans, 2000), and MgO's barriers on GaN are 2.3 eV for holes and 0.1 for electrons, against a measured 1.2 and 2.8 (Supardan and colleagues, 2019)."], "quench_ps": 13.8, "partly_crystallised": false, "strongest_bragg_peak_of_the_cations": 0.263, "barriers_ev": {"electrons": -0.53, "holes": 2.079}, "r2scan_gap_at_one_k_point_ev": 2.182, "largest_force_left_ev_angstrom": 0.069, "structure_from_learned_potential": {"lattice_angstrom": [[9.228, 5.328, 0.0], [-9.228, 5.328, 0.0], [0.0, 0.0, 44.892]], "sites_fractional": [["Si", 0.0006, 0.5061, 0.6097], ["Si", 0.1688, 0.8387, 0.6102], ["Si", 0.9999, 0.9999, 0.6104], ["Si", 0.1653, 0.3362, 0.6104], ["Si", 0.3326, 0.6711, 0.6094], ["Si", 0.336, 0.1682, 0.6119], ["Si", 0.4974, 0.5022, 0.6118], ["Si", 0.6638, 0.8336, 0.6102], ["Si", 0.5001, 0.0028, 0.6102], ["Si", 0.6693, 0.3387, 0.612], ["Si", 0.8281, 0.6648, 0.6105], ["Si", 0.8328, 0.1689, 0.6108], ["C", 0.1678, 0.6716, 0.596], ["C", 0.3338, 0.0029, 0.596], ["C", 0.1671, 0.1688, 0.5974], ["C", 0.3316, 0.5021, 0.597], ["C", 0.4996, 0.8355, 0.5959], ["C", 0.5004, 0.3367, 0.5976], ["C", 0.6643, 0.6671, 0.5966], ["C", 0.8329, 0.0005, 0.5968], ["C", 0.6671, 0.1702, 0.597], ["C", 0.8334, 0.5031, 0.5959], ["C", 0.998, 0.8328, 0.5973], ["C", 0.9998, 0.3368, 0.5965], ["Si", 0.167, 0.6677, 0.5541], ["Si", 0.3335, 0.0007, 0.5544], ["Si", 0.1668, 0.1671, 0.5549], ["Si", 0.333, 0.5001, 0.5545], ["Si", 0.4999, 0.8338, 0.5542], ["Si", 0.5001, 0.334, 0.5552], ["Si", 0.6661, 0.6663, 0.5545], ["Si", 0.8332, 1.0, 0.5546], ["Si", 0.6667, 0.1676, 0.5549], ["Si", 0.833, 0.5003, 0.5543], ["Si", 0.9994, 0.833, 0.5546], ["Si", 0.9998, 0.3338, 0.5545], ["C", 0.1667, 0.5, 0.5405], ["C", 0.3333, 0.8333, 0.5405], ["C", 0.1667, 1.0, 0.5405], ["C", 0.3333, 0.3333, 0.5405], ["C", 0.5, 0.6667, 0.5405], ["C", 0.5, 0.1667, 0.5405], ["C", 0.6667, 0.5, 0.5405], ["C", 0.8333, 0.8333, 0.5405], ["C", 0.6667, 1.0, 0.5405], ["C", 0.8333, 0.3333, 0.5405], ["C", 0.0, 0.6667, 0.5405], ["C", 0.0, 0.1667, 0.5405], ["Si", 0.1667, 0.5, 0.4983], ["Si", 0.3333, 0.8333, 0.4983], ["Si", 0.1667, 1.0, 0.4983], ["Si", 0.3333, 0.3333, 0.4983], ["Si", 0.5, 0.6667, 0.4983], ["Si", 0.5, 0.1667, 0.4983], ["Si", 0.6667, 0.5, 0.4983], ["Si", 0.8333, 0.8333, 0.4983], ["Si", 0.6667, 1.0, 0.4983], ["Si", 0.8333, 0.3333, 0.4983], ["Si", 0.0, 0.6667, 0.4983], ["Si", 0.0, 0.1667, 0.4983], ["C", 0.1667, 0.6667, 0.4842], ["C", 0.3333, 0.0, 0.4842], ["C", 0.1667, 0.1667, 0.4842], ["C", 0.3333, 0.5, 0.4842], ["C", 0.5, 0.8333, 0.4842], ["C", 0.5, 0.3333, 0.4842], ["C", 0.6667, 0.6667, 0.4842], ["C", 0.8333, 0.0, 0.4842], ["C", 0.6667, 0.1667, 0.4842], ["C", 0.8333, 0.5, 0.4842], ["C", 0.0, 0.8333, 0.4842], ["C", 0.0, 0.3333, 0.4842], ["Si", 0.1667, 0.6667, 0.4422], ["Si", 0.3333, 0.0, 0.4422], ["Si", 0.1667, 0.1667, 0.4422], ["Si", 0.3333, 0.5, 0.4422], ["Si", 0.5, 0.8333, 0.4422], ["Si", 0.5, 0.3333, 0.4422], ["Si", 0.6667, 0.6667, 0.4422], ["Si", 0.8333, 0.0, 0.4422], ["Si", 0.6667, 0.1667, 0.4422], ["Si", 0.8333, 0.5, 0.4422], ["Si", 0.0, 0.8333, 0.4422], ["Si", 0.0, 0.3333, 0.4422], ["C", 1.0, 0.5, 0.4283], ["C", 0.1667, 0.8333, 0.4283], ["C", 0.0, 0.0, 0.4283], ["C", 0.1667, 0.3333, 0.4283], ["C", 0.3333, 0.6667, 0.4283], ["C", 0.3333, 0.1667, 0.4283], ["C", 0.5, 0.5, 0.4283], ["C", 0.6667, 0.8333, 0.4283], ["C", 0.5, 1.0, 0.4283], ["C", 0.6667, 0.3333, 0.4283], ["C", 0.8333, 0.6667, 0.4283], ["C", 0.8333, 0.1667, 0.4283], ["Si", 1.0, 0.5, 0.3861], ["Si", 0.1667, 0.8333, 0.3861], ["Si", 0.0, 0.0, 0.3861], ["Si", 0.1667, 0.3333, 0.3861], ["Si", 0.3333, 0.6667, 0.3861], ["Si", 0.3333, 0.1667, 0.3861], ["Si", 0.5, 0.5, 0.3861], ["Si", 0.6667, 0.8333, 0.3861], ["Si", 0.5, 1.0, 0.3861], ["Si", 0.6667, 0.3333, 0.3861], ["Si", 0.8333, 0.6667, 0.3861], ["Si", 0.8333, 0.1667, 0.3861], ["C", 0.1667, 0.6667, 0.3721], ["C", 0.3333, 0.0, 0.3721], ["C", 0.1667, 0.1667, 0.3721], ["C", 0.3333, 0.5, 0.3721], ["C", 0.5, 0.8333, 0.3721], ["C", 0.5, 0.3333, 0.3721], ["C", 0.6667, 0.6667, 0.3721], ["C", 0.8333, 0.0, 0.3721], ["C", 0.6667, 0.1667, 0.3721], ["C", 0.8333, 0.5, 0.3721], ["C", 0.0, 0.8333, 0.3721], ["C", 0.0, 0.3333, 0.3721], ["H", 0.1667, 0.6667, 0.3482], ["H", 0.3333, 0.0, 0.3482], ["H", 0.1667, 0.1667, 0.3482], ["H", 0.3333, 0.5, 0.3482], ["H", 0.5, 0.8333, 0.3482], ["H", 0.5, 0.3333, 0.3482], ["H", 0.6667, 0.6667, 0.3482], ["H", 0.8333, 0.0, 0.3482], ["H", 0.6667, 0.1667, 0.3482], ["H", 0.8333, 0.5, 0.3482], ["H", 0.0, 0.8333, 0.3482], ["H", 0.0, 0.3333, 0.3482], ["Si", 0.0025, 0.5024, 0.0014], ["Si", 0.1704, 0.837, 0.9998], ["Si", 0.0009, 0.0034, 0.9999], ["Si", 0.1669, 0.335, 0.9999], ["Si", 0.3359, 0.6705, 0.9998], ["Si", 0.3339, 0.1684, 0.0014], ["Si", 0.5019, 0.499, 0.9988], ["Si", 0.668, 0.8368, 0.9999], ["Si", 0.5006, 0.002, 0.9997], ["Si", 0.67, 0.3372, 0.9998], ["Si", 0.8368, 0.6675, 0.9992], ["Si", 0.8358, 0.1683, 0.9994], ["C", 0.1688, 0.6693, 0.0141], ["C", 0.3351, 0.0023, 0.0144], ["C", 0.1673, 0.1691, 0.0143], ["C", 0.3349, 0.5019, 0.013], ["C", 0.5015, 0.8356, 0.014], ["C", 0.5021, 0.3341, 0.0142], ["C", 0.6683, 0.6685, 0.0128], ["C", 0.8345, 0.0019, 0.014], ["C", 0.6688, 0.1686, 0.0131], ["C", 0.8357, 0.5015, 0.0145], ["C", 0.0025, 0.8366, 0.0132], ["C", 0.0011, 0.3348, 0.0141], ["Si", 0.1671, 0.6672, 0.0561], ["Si", 0.3337, 0.0003, 0.0562], ["Si", 0.1666, 0.1671, 0.0562], ["Si", 0.3337, 0.5003, 0.0556], ["Si", 0.5003, 0.8336, 0.056], ["Si", 0.5006, 0.3336, 0.0561], ["Si", 0.6669, 0.6669, 0.0554], ["Si", 0.8334, 0.0002, 0.056], ["Si", 0.667, 0.167, 0.0556], ["Si", 0.8335, 0.5002, 0.0562], ["Si", 0.0004, 0.834, 0.0556], ["Si", 0.0, 0.3334, 0.0562], ["C", 0.1667, 0.5, 0.07], ["C", 0.3333, 0.8333, 0.07], ["C", 0.1667, 1.0, 0.07], ["C", 0.3333, 0.3333, 0.07], ["C", 0.5, 0.6667, 0.07], ["C", 0.5, 0.1667, 0.07], ["C", 0.6667, 0.5, 0.07], ["C", 0.8333, 0.8333, 0.07], ["C", 0.6667, 1.0, 0.07], ["C", 0.8333, 0.3333, 0.07], ["C", 0.0, 0.6667, 0.07], ["C", 0.0, 0.1667, 0.07], ["Si", 0.1667, 0.5, 0.1122], ["Si", 0.3333, 0.8333, 0.1122], ["Si", 0.1667, 1.0, 0.1122], ["Si", 0.3333, 0.3333, 0.1122], ["Si", 0.5, 0.6667, 0.1122], ["Si", 0.5, 0.1667, 0.1122], ["Si", 0.6667, 0.5, 0.1122], ["Si", 0.8333, 0.8333, 0.1122], ["Si", 0.6667, 1.0, 0.1122], ["Si", 0.8333, 0.3333, 0.1122], ["Si", 0.0, 0.6667, 0.1122], ["Si", 0.0, 0.1667, 0.1122], ["C", 0.1667, 0.6667, 0.1262], ["C", 0.3333, 0.0, 0.1262], ["C", 0.1667, 0.1667, 0.1262], ["C", 0.3333, 0.5, 0.1262], ["C", 0.5, 0.8333, 0.1262], ["C", 0.5, 0.3333, 0.1262], ["C", 0.6667, 0.6667, 0.1262], ["C", 0.8333, 0.0, 0.1262], ["C", 0.6667, 0.1667, 0.1262], ["C", 0.8333, 0.5, 0.1262], ["C", 0.0, 0.8333, 0.1262], ["C", 0.0, 0.3333, 0.1262], ["Si", 0.1667, 0.6667, 0.1683], ["Si", 0.3333, 0.0, 0.1683], ["Si", 0.1667, 0.1667, 0.1683], ["Si", 0.3333, 0.5, 0.1683], ["Si", 0.5, 0.8333, 0.1683], ["Si", 0.5, 0.3333, 0.1683], ["Si", 0.6667, 0.6667, 0.1683], ["Si", 0.8333, 0.0, 0.1683], ["Si", 0.6667, 0.1667, 0.1683], ["Si", 0.8333, 0.5, 0.1683], ["Si", 0.0, 0.8333, 0.1683], ["Si", 0.0, 0.3333, 0.1683], ["C", 1.0, 0.5, 0.1822], ["C", 0.1667, 0.8333, 0.1822], ["C", 0.0, 0.0, 0.1822], ["C", 0.1667, 0.3333, 0.1822], ["C", 0.3333, 0.6667, 0.1822], ["C", 0.3333, 0.1667, 0.1822], ["C", 0.5, 0.5, 0.1822], ["C", 0.6667, 0.8333, 0.1822], ["C", 0.5, 1.0, 0.1822], ["C", 0.6667, 0.3333, 0.1822], ["C", 0.8333, 0.6667, 0.1822], ["C", 0.8333, 0.1667, 0.1822], ["Si", 1.0, 0.5, 0.2243], ["Si", 0.1667, 0.8333, 0.2243], ["Si", 0.0, 0.0, 0.2243], ["Si", 0.1667, 0.3333, 0.2243], ["Si", 0.3333, 0.6667, 0.2243], ["Si", 0.3333, 0.1667, 0.2243], ["Si", 0.5, 0.5, 0.2243], ["Si", 0.6667, 0.8333, 0.2243], ["Si", 0.5, 1.0, 0.2243], ["Si", 0.6667, 0.3333, 0.2243], ["Si", 0.8333, 0.6667, 0.2243], ["Si", 0.8333, 0.1667, 0.2243], ["C", 0.1667, 0.6667, 0.2384], ["C", 0.3333, 0.0, 0.2384], ["C", 0.1667, 0.1667, 0.2384], ["C", 0.3333, 0.5, 0.2384], ["C", 0.5, 0.8333, 0.2384], ["C", 0.5, 0.3333, 0.2384], ["C", 0.6667, 0.6667, 0.2384], ["C", 0.8333, 0.0, 0.2384], ["C", 0.6667, 0.1667, 0.2384], ["C", 0.8333, 0.5, 0.2384], ["C", 0.0, 0.8333, 0.2384], ["C", 0.0, 0.3333, 0.2384], ["H", 0.1667, 0.6667, 0.2622], ["H", 0.3333, 0.0, 0.2622], ["H", 0.1667, 0.1667, 0.2622], ["H", 0.3333, 0.5, 0.2622], ["H", 0.5, 0.8333, 0.2622], ["H", 0.5, 0.3333, 0.2622], ["H", 0.6667, 0.6667, 0.2622], ["H", 0.8333, 0.0, 0.2622], ["H", 0.6667, 0.1667, 0.2622], ["H", 0.8333, 0.5, 0.2622], ["H", 0.0, 0.8333, 0.2622], ["H", 0.0, 0.3333, 0.2622], ["O", 0.17, 0.1639, 0.8627], ["O", 0.5594, 0.0634, 0.7594], ["O", 0.3269, 0.1667, 0.9644], ["O", 0.4263, 0.5514, 0.7613], ["O", 0.1933, 0.8518, 0.8162], ["O", 0.9972, 0.9035, 0.7588], ["Ga", 0.19, 0.6916, 0.9379], ["Ga", 0.3501, 0.0083, 0.9372], ["O", 0.6701, 0.8561, 0.9633], ["Ga", 0.8311, 0.8535, 0.8425], ["Ga", 0.0928, 0.8126, 0.777], ["O", 0.9218, 0.6686, 0.8041], ["Ga", 0.6675, 0.0207, 0.8753], ["O", 0.6201, 0.5189, 0.7073], ["O", 0.0369, 0.6364, 0.7559], ["O", 0.2994, 0.3954, 0.7038], ["Ga", 0.9948, 0.3326, 0.9393], ["O", 0.1665, 0.5138, 0.9157], ["O", 0.7408, 0.3636, 0.7592], ["O", 0.0008, 0.0194, 0.9631], ["Ga", 0.2262, 0.4924, 0.8364], ["O", 1.0, 0.1733, 0.9159], ["O", 0.3621, 0.5033, 0.8648], ["Ga", 0.8845, 0.5102, 0.7812], ["O", 0.1758, 0.2136, 0.7542], ["O", 0.1692, 0.5593, 0.6954], ["O", 0.0267, 0.6751, 0.9155], ["O", 0.0096, 0.6936, 0.6908], ["O", 0.6859, 0.4981, 0.914], ["Ga", 0.7923, 0.9519, 0.7149], ["O", 0.1874, 0.8422, 0.9635], ["Ga", 0.0136, 0.1805, 0.8725], ["O", 0.3661, 0.6717, 0.8149], ["O", 0.341, 0.1634, 0.6476], ["O", 0.1639, 0.6451, 0.8536], ["Ga", 0.656, 0.6643, 0.6728], ["O", 0.9757, 0.1367, 0.704], ["Ga", 0.5151, 0.8569, 0.6706], ["O", 0.0594, 0.366, 0.862], ["O", 0.8119, 0.6557, 0.6479], ["O", 0.4948, 0.9931, 0.6462], ["Ga", 0.5276, 0.5046, 0.8492], ["O", 0.5093, 0.1732, 0.7047], ["Ga", 0.1649, 0.0442, 0.7394], ["Ga", 0.0071, 0.8626, 0.6797], ["O", 0.2695, 0.9697, 0.7584], ["O", 0.1935, 0.37, 0.804], ["O", 0.5006, 0.4943, 0.8097], ["Ga", 0.5161, 0.1307, 0.8444], ["O", 0.7251, 0.8747, 0.7504], ["Ga", 0.7282, 0.1998, 0.7817], ["O", 0.8456, 0.1685, 0.6467], ["Ga", 0.7119, 0.3821, 0.8821], ["O", 0.1742, 0.0118, 0.6987], ["Ga", 0.015, 0.5244, 0.7218], ["Ga", 0.1275, 0.2977, 0.724], ["O", 0.6769, 0.1997, 0.8698], ["Ga", 0.8509, 0.521, 0.9398], ["Ga", 0.472, 0.539, 0.7234], ["Ga", 0.0267, 0.5004, 0.8839], ["O", 0.6761, 0.3532, 0.9632], ["O", 0.3298, 0.0556, 0.8577], ["Ga", 0.9961, 0.1637, 0.6638], ["O", 0.4934, 0.9975, 0.9633], ["Ga", 0.5149, 0.347, 0.9402], ["O", 0.6883, 0.3577, 0.6475], ["Ga", 0.3497, 0.3485, 0.7821], ["O", 0.578, 0.185, 0.8069], ["Ga", 0.8332, 0.9958, 0.9374], ["Ga", 0.3102, 0.5141, 0.672], ["Ga", 0.846, 0.5037, 0.6679], ["Ga", 0.1788, 0.0472, 0.8303], ["Ga", 0.1648, 0.1696, 0.9399], ["O", 0.4989, 0.4826, 0.963], ["O", 0.3493, 0.8461, 0.9177], ["O", 0.6466, 0.8208, 0.6467], ["Ga", 0.0099, 0.689, 0.8407], ["O", 0.9923, 0.8296, 0.863], ["O", 0.863, 0.1286, 0.782], ["O", 0.8235, 0.8256, 0.6918], ["O", 0.6843, 0.6781, 0.8639], ["Ga", 0.5227, 0.0187, 0.7205], ["O", 0.1626, 0.3382, 0.6481], ["Ga", 0.3582, 0.0568, 0.6772], ["O", 0.0048, 0.0029, 0.6476], ["O", 0.1719, 0.8477, 0.647], ["Ga", 0.5243, 0.6697, 0.7945], ["O", 0.4658, 0.3012, 0.7545], ["O", 0.4919, 0.6746, 0.6927], ["O", 0.8766, 0.3856, 0.9141], ["O", 0.3129, 0.1747, 0.8029], ["O", 0.1521, 0.3234, 0.963], ["O", 0.0082, 0.5297, 0.6457], ["O", 0.3387, 0.6836, 0.9632], ["O", 0.4685, 0.1856, 0.9157], ["Ga", 0.68, 0.6772, 0.9058], ["O", 0.5308, 0.3456, 0.8649], ["Ga", 0.8592, 0.9417, 0.7807], ["O", 0.5061, 0.9412, 0.8493], ["Ga", 0.5061, 0.8359, 0.9372], ["O", 0.849, 0.1706, 0.9626], ["O", 0.328, 0.6758, 0.6471], ["O", 0.8817, 0.5186, 0.8632], ["O", 0.8499, 0.8431, 0.9158], ["O", 0.8478, 0.6608, 0.9636], ["Ga", 0.3337, 0.5027, 0.9059], ["Ga", 0.0247, 0.3126, 0.7838], ["Ga", 0.4327, 0.1343, 0.7761], ["O", 0.6493, 0.9829, 0.6991], ["O", 0.6692, 0.972, 0.9142], ["O", 0.827, 0.4229, 0.7049], ["O", 0.9075, 0.3741, 0.8019], ["O", 0.5063, 0.6675, 0.9163], ["O", 0.4884, 0.5182, 0.6482], ["O", 0.7057, 0.8106, 0.8082], ["Ga", 0.6291, 0.3581, 0.7247], ["O", 0.0077, 0.5018, 0.964], ["O", 0.9854, 0.9727, 0.8162], ["Ga", 0.1782, 0.7091, 0.6729], ["O", 0.1824, 0.0199, 0.9163], ["Ga", 0.3289, 0.8044, 0.834], ["Ga", 0.3357, 0.19, 0.8858], ["Ga", 0.0208, 0.8441, 0.9044], ["O", 0.0461, 0.3864, 0.7446], ["O", 0.3625, 0.883, 0.6937], ["O", 0.8337, 0.0203, 0.8618], ["O", 0.3226, 0.3243, 0.9154]]}, "structure_after_r2scan": {"lattice_angstrom": [[9.228, 5.328, 0.0], [-9.228, 5.328, 0.0], [0.0, 0.0, 44.892]], "sites_fractional": [["Si", 0.0006, 0.5041, 0.6097], ["Si", 0.1683, 0.8368, 0.6103], ["Si", 0.9997, 0.998, 0.6102], ["Si", 0.1655, 0.3346, 0.6103], ["Si", 0.3324, 0.6692, 0.6095], ["Si", 0.3356, 0.1664, 0.612], ["Si", 0.4973, 0.5003, 0.6116], ["Si", 0.6637, 0.8321, 0.6102], ["Si", 0.4997, 0.0012, 0.6103], ["Si", 0.6693, 0.3368, 0.6119], ["Si", 0.8282, 0.6633, 0.6103], ["Si", 0.8332, 0.1674, 0.6108], ["C", 0.1678, 0.6699, 0.5962], ["C", 0.3335, 0.0013, 0.5962], ["C", 0.1669, 0.1673, 0.5975], ["C", 0.3316, 0.5008, 0.597], ["C", 0.4993, 0.834, 0.5961], ["C", 0.5002, 0.335, 0.5978], ["C", 0.6644, 0.6659, 0.5967], ["C", 0.8326, 0.9989, 0.5968], ["C", 0.6669, 0.1683, 0.5973], ["C", 0.8335, 0.5015, 0.5959], ["C", 0.9981, 0.8314, 0.5973], ["C", 1.0, 0.3355, 0.5966], ["Si", 0.167, 0.6675, 0.5542], ["Si", 0.3336, 0.0004, 0.5545], ["Si", 0.1668, 0.1668, 0.5548], ["Si", 0.3329, 0.4998, 0.5545], ["Si", 0.4998, 0.8335, 0.5542], ["Si", 0.5001, 0.3336, 0.5552], ["Si", 0.6662, 0.6661, 0.5545], ["Si", 0.833, 0.9996, 0.5546], ["Si", 0.6667, 0.1672, 0.5549], ["Si", 0.833, 0.5001, 0.5543], ["Si", 0.9994, 0.8327, 0.5546], ["Si", 0.9998, 0.3336, 0.5545], ["C", 0.1667, 0.5, 0.5405], ["C", 0.3333, 0.8333, 0.5405], ["C", 0.1667, 1.0, 0.5405], ["C", 0.3333, 0.3333, 0.5405], ["C", 0.5, 0.6667, 0.5405], ["C", 0.5, 0.1667, 0.5405], ["C", 0.6667, 0.5, 0.5405], ["C", 0.8333, 0.8333, 0.5405], ["C", 0.6667, 1.0, 0.5405], ["C", 0.8333, 0.3333, 0.5405], ["C", 0.0, 0.6667, 0.5405], ["C", 0.0, 0.1667, 0.5405], ["Si", 0.1667, 0.5, 0.4983], ["Si", 0.3333, 0.8333, 0.4983], ["Si", 0.1667, 1.0, 0.4983], ["Si", 0.3333, 0.3333, 0.4983], ["Si", 0.5, 0.6667, 0.4983], ["Si", 0.5, 0.1667, 0.4983], ["Si", 0.6667, 0.5, 0.4983], ["Si", 0.8333, 0.8333, 0.4983], ["Si", 0.6667, 1.0, 0.4983], ["Si", 0.8333, 0.3333, 0.4983], ["Si", 0.0, 0.6667, 0.4983], ["Si", 0.0, 0.1667, 0.4983], ["C", 0.1667, 0.6667, 0.4842], ["C", 0.3333, 0.0, 0.4842], ["C", 0.1667, 0.1667, 0.4842], ["C", 0.3333, 0.5, 0.4842], ["C", 0.5, 0.8333, 0.4842], ["C", 0.5, 0.3333, 0.4842], ["C", 0.6667, 0.6667, 0.4842], ["C", 0.8333, 0.0, 0.4842], ["C", 0.6667, 0.1667, 0.4842], ["C", 0.8333, 0.5, 0.4842], ["C", 0.0, 0.8333, 0.4842], ["C", 0.0, 0.3333, 0.4842], ["Si", 0.1667, 0.6667, 0.4422], ["Si", 0.3333, 0.0, 0.4422], ["Si", 0.1667, 0.1667, 0.4422], ["Si", 0.3333, 0.5, 0.4422], ["Si", 0.5, 0.8333, 0.4422], ["Si", 0.5, 0.3333, 0.4422], ["Si", 0.6667, 0.6667, 0.4422], ["Si", 0.8333, 0.0, 0.4422], ["Si", 0.6667, 0.1667, 0.4422], ["Si", 0.8333, 0.5, 0.4422], ["Si", 0.0, 0.8333, 0.4422], ["Si", 0.0, 0.3333, 0.4422], ["C", 1.0, 0.5, 0.4283], ["C", 0.1667, 0.8333, 0.4283], ["C", 0.0, 0.0, 0.4283], ["C", 0.1667, 0.3333, 0.4283], ["C", 0.3333, 0.6667, 0.4283], ["C", 0.3333, 0.1667, 0.4283], ["C", 0.5, 0.5, 0.4283], ["C", 0.6667, 0.8333, 0.4283], ["C", 0.5, 1.0, 0.4283], ["C", 0.6667, 0.3333, 0.4283], ["C", 0.8333, 0.6667, 0.4283], ["C", 0.8333, 0.1667, 0.4283], ["Si", 1.0, 0.5, 0.3861], ["Si", 0.1667, 0.8333, 0.3861], ["Si", 0.0, 0.0, 0.3861], ["Si", 0.1667, 0.3333, 0.3861], ["Si", 0.3333, 0.6667, 0.3861], ["Si", 0.3333, 0.1667, 0.3861], ["Si", 0.5, 0.5, 0.3861], ["Si", 0.6667, 0.8333, 0.3861], ["Si", 0.5, 1.0, 0.3861], ["Si", 0.6667, 0.3333, 0.3861], ["Si", 0.8333, 0.6667, 0.3861], ["Si", 0.8333, 0.1667, 0.3861], ["C", 0.1667, 0.6667, 0.3721], ["C", 0.3333, 0.0, 0.3721], ["C", 0.1667, 0.1667, 0.3721], ["C", 0.3333, 0.5, 0.3721], ["C", 0.5, 0.8333, 0.3721], ["C", 0.5, 0.3333, 0.3721], ["C", 0.6667, 0.6667, 0.3721], ["C", 0.8333, 0.0, 0.3721], ["C", 0.6667, 0.1667, 0.3721], ["C", 0.8333, 0.5, 0.3721], ["C", 0.0, 0.8333, 0.3721], ["C", 0.0, 0.3333, 0.3721], ["H", 0.1667, 0.6667, 0.3482], ["H", 0.3333, 0.0, 0.3482], ["H", 0.1667, 0.1667, 0.3482], ["H", 0.3333, 0.5, 0.3482], ["H", 0.5, 0.8333, 0.3482], ["H", 0.5, 0.3333, 0.3482], ["H", 0.6667, 0.6667, 0.3482], ["H", 0.8333, 0.0, 0.3482], ["H", 0.6667, 0.1667, 0.3482], ["H", 0.8333, 0.5, 0.3482], ["H", 0.0, 0.8333, 0.3482], ["H", 0.0, 0.3333, 0.3482], ["Si", 0.0011, 0.4998, 0.0013], ["Si", 0.1688, 0.8343, 0.9998], ["Si", 0.9989, 0.0003, 1.0], ["Si", 0.1654, 0.3324, 0.9998], ["Si", 0.3342, 0.6674, 0.9998], ["Si", 0.3322, 0.1654, 0.0015], ["Si", 0.5, 0.4959, 0.9987], ["Si", 0.6662, 0.8337, 0.0], ["Si", 0.4994, 0.9993, 0.9997], ["Si", 0.6683, 0.3341, 1.0], ["Si", 0.835, 0.6648, 0.9991], ["Si", 0.8337, 0.1654, 0.9995], ["C", 0.1673, 0.6668, 0.0139], ["C", 0.3338, 1.0, 0.0143], ["C", 0.1659, 0.1667, 0.014], ["C", 0.3336, 0.4993, 0.0128], ["C", 0.5, 0.833, 0.014], ["C", 0.5005, 0.3314, 0.0142], ["C", 0.6667, 0.6657, 0.0126], ["C", 0.8329, 0.9993, 0.0139], ["C", 0.6674, 0.1662, 0.013], ["C", 0.8345, 0.4991, 0.0144], ["C", 0.0009, 0.834, 0.0131], ["C", 0.9998, 0.3325, 0.0139], ["Si", 0.1668, 0.6668, 0.0561], ["Si", 0.3335, 0.9999, 0.0562], ["Si", 0.1664, 0.1667, 0.0562], ["Si", 0.3335, 0.4999, 0.0555], ["Si", 0.4999, 0.8332, 0.056], ["Si", 0.5002, 0.333, 0.0561], ["Si", 0.6666, 0.6663, 0.0554], ["Si", 0.8331, 0.9998, 0.056], ["Si", 0.6668, 0.1665, 0.0557], ["Si", 0.8333, 0.4998, 0.0562], ["Si", 0.0001, 0.8335, 0.0556], ["Si", 0.9998, 0.3329, 0.0561], ["C", 0.1667, 0.5, 0.07], ["C", 0.3333, 0.8333, 0.07], ["C", 0.1667, 1.0, 0.07], ["C", 0.3333, 0.3333, 0.07], ["C", 0.5, 0.6667, 0.07], ["C", 0.5, 0.1667, 0.07], ["C", 0.6667, 0.5, 0.07], ["C", 0.8333, 0.8333, 0.07], ["C", 0.6667, 1.0, 0.07], ["C", 0.8333, 0.3333, 0.07], ["C", 0.0, 0.6667, 0.07], ["C", 0.0, 0.1667, 0.07], ["Si", 0.1667, 0.5, 0.1122], ["Si", 0.3333, 0.8333, 0.1122], ["Si", 0.1667, 1.0, 0.1122], ["Si", 0.3333, 0.3333, 0.1122], ["Si", 0.5, 0.6667, 0.1122], ["Si", 0.5, 0.1667, 0.1122], ["Si", 0.6667, 0.5, 0.1122], ["Si", 0.8333, 0.8333, 0.1122], ["Si", 0.6667, 1.0, 0.1122], ["Si", 0.8333, 0.3333, 0.1122], ["Si", 0.0, 0.6667, 0.1122], ["Si", 0.0, 0.1667, 0.1122], ["C", 0.1667, 0.6667, 0.1262], ["C", 0.3333, 0.0, 0.1262], ["C", 0.1667, 0.1667, 0.1262], ["C", 0.3333, 0.5, 0.1262], ["C", 0.5, 0.8333, 0.1262], ["C", 0.5, 0.3333, 0.1262], ["C", 0.6667, 0.6667, 0.1262], ["C", 0.8333, 0.0, 0.1262], ["C", 0.6667, 0.1667, 0.1262], ["C", 0.8333, 0.5, 0.1262], ["C", 0.0, 0.8333, 0.1262], ["C", 0.0, 0.3333, 0.1262], ["Si", 0.1667, 0.6667, 0.1683], ["Si", 0.3333, 0.0, 0.1683], ["Si", 0.1667, 0.1667, 0.1683], ["Si", 0.3333, 0.5, 0.1683], ["Si", 0.5, 0.8333, 0.1683], ["Si", 0.5, 0.3333, 0.1683], ["Si", 0.6667, 0.6667, 0.1683], ["Si", 0.8333, 0.0, 0.1683], ["Si", 0.6667, 0.1667, 0.1683], ["Si", 0.8333, 0.5, 0.1683], ["Si", 0.0, 0.8333, 0.1683], ["Si", 0.0, 0.3333, 0.1683], ["C", 1.0, 0.5, 0.1822], ["C", 0.1667, 0.8333, 0.1822], ["C", 0.0, 0.0, 0.1822], ["C", 0.1667, 0.3333, 0.1822], ["C", 0.3333, 0.6667, 0.1822], ["C", 0.3333, 0.1667, 0.1822], ["C", 0.5, 0.5, 0.1822], ["C", 0.6667, 0.8333, 0.1822], ["C", 0.5, 1.0, 0.1822], ["C", 0.6667, 0.3333, 0.1822], ["C", 0.8333, 0.6667, 0.1822], ["C", 0.8333, 0.1667, 0.1822], ["Si", 1.0, 0.5, 0.2243], ["Si", 0.1667, 0.8333, 0.2243], ["Si", 0.0, 0.0, 0.2243], ["Si", 0.1667, 0.3333, 0.2243], ["Si", 0.3333, 0.6667, 0.2243], ["Si", 0.3333, 0.1667, 0.2243], ["Si", 0.5, 0.5, 0.2243], ["Si", 0.6667, 0.8333, 0.2243], ["Si", 0.5, 1.0, 0.2243], ["Si", 0.6667, 0.3333, 0.2243], ["Si", 0.8333, 0.6667, 0.2243], ["Si", 0.8333, 0.1667, 0.2243], ["C", 0.1667, 0.6667, 0.2384], ["C", 0.3333, 0.0, 0.2384], ["C", 0.1667, 0.1667, 0.2384], ["C", 0.3333, 0.5, 0.2384], ["C", 0.5, 0.8333, 0.2384], ["C", 0.5, 0.3333, 0.2384], ["C", 0.6667, 0.6667, 0.2384], ["C", 0.8333, 0.0, 0.2384], ["C", 0.6667, 0.1667, 0.2384], ["C", 0.8333, 0.5, 0.2384], ["C", 0.0, 0.8333, 0.2384], ["C", 0.0, 0.3333, 0.2384], ["H", 0.1667, 0.6667, 0.2622], ["H", 0.3333, 0.0, 0.2622], ["H", 0.1667, 0.1667, 0.2622], ["H", 0.3333, 0.5, 0.2622], ["H", 0.5, 0.8333, 0.2622], ["H", 0.5, 0.3333, 0.2622], ["H", 0.6667, 0.6667, 0.2622], ["H", 0.8333, 0.0, 0.2622], ["H", 0.6667, 0.1667, 0.2622], ["H", 0.8333, 0.5, 0.2622], ["H", 0.0, 0.8333, 0.2622], ["H", 0.0, 0.3333, 0.2622], ["O", 0.1635, 0.1535, 0.8625], ["O", 0.557, 0.0532, 0.759], ["O", 0.3243, 0.1616, 0.9642], ["O", 0.4247, 0.5409, 0.7616], ["O", 0.1874, 0.8388, 0.8165], ["O", 0.9948, 0.8915, 0.7595], ["Ga", 0.1848, 0.6842, 0.9382], ["Ga", 0.3462, 0.0007, 0.9375], ["O", 0.6665, 0.851, 0.9633], ["Ga", 0.8246, 0.8421, 0.8429], ["Ga", 0.09, 0.7999, 0.7772], ["O", 0.9163, 0.6545, 0.8043], ["Ga", 0.66, 0.0085, 0.8754], ["O", 0.6182, 0.5099, 0.7076], ["O", 0.034, 0.6235, 0.7564], ["O", 0.2991, 0.3902, 0.7041], ["Ga", 0.9909, 0.3261, 0.9396], ["O", 0.161, 0.5055, 0.9153], ["O", 0.7361, 0.3518, 0.7594], ["O", 0.9974, 0.0142, 0.963], ["Ga", 0.22, 0.4784, 0.8365], ["O", 0.9946, 0.1652, 0.9158], ["O", 0.3553, 0.4912, 0.8651], ["Ga", 0.8805, 0.4969, 0.7814], ["O", 0.1737, 0.2023, 0.754], ["O", 0.1679, 0.5522, 0.6957], ["O", 0.0212, 0.6677, 0.9157], ["O", 0.0074, 0.6863, 0.6911], ["O", 0.6801, 0.4891, 0.9141], ["Ga", 0.7912, 0.945, 0.7145], ["O", 0.1852, 0.8378, 0.9632], ["Ga", 0.0064, 0.1684, 0.8726], ["O", 0.3601, 0.6595, 0.8153], ["O", 0.3388, 0.1587, 0.6478], ["O", 0.1554, 0.6317, 0.8535], ["Ga", 0.6552, 0.6593, 0.6723], ["O", 0.9752, 0.129, 0.7037], ["Ga", 0.5136, 0.8519, 0.6701], ["O", 0.052, 0.3532, 0.8616], ["O", 0.8123, 0.6524, 0.648], ["O", 0.4922, 0.9894, 0.6465], ["Ga", 0.5216, 0.4932, 0.8499], ["O", 0.5075, 0.1654, 0.7044], ["Ga", 0.161, 0.0313, 0.7394], ["Ga", 0.0057, 0.8548, 0.6788], ["O", 0.266, 0.9575, 0.7586], ["O", 0.1888, 0.3578, 0.8039], ["O", 0.4944, 0.4815, 0.8104], ["Ga", 0.5088, 0.1194, 0.8449], ["O", 0.7238, 0.8628, 0.7497], ["Ga", 0.7236, 0.1866, 0.7819], ["O", 0.8473, 0.1663, 0.6468], ["Ga", 0.7052, 0.3693, 0.8829], ["O", 0.172, 0.0022, 0.6987], ["Ga", 0.0131, 0.5144, 0.722], ["Ga", 0.127, 0.2881, 0.724], ["O", 0.67, 0.1877, 0.87], ["Ga", 0.8466, 0.5145, 0.9402], ["Ga", 0.4723, 0.5338, 0.7234], ["Ga", 0.0197, 0.4872, 0.8836], ["O", 0.6734, 0.3478, 0.9631], ["O", 0.3226, 0.0451, 0.8579], ["Ga", 0.9972, 0.1597, 0.6635], ["O", 0.491, 0.9924, 0.9631], ["Ga", 0.5103, 0.3383, 0.9408], ["O", 0.688, 0.3547, 0.6475], ["Ga", 0.3467, 0.3363, 0.7821], ["O", 0.5715, 0.1668, 0.8073], ["Ga", 0.8283, 0.9893, 0.9378], ["Ga", 0.3105, 0.5084, 0.6719], ["Ga", 0.8448, 0.4984, 0.668], ["Ga", 0.1735, 0.0375, 0.8304], ["Ga", 0.1609, 0.1631, 0.9403], ["O", 0.4945, 0.476, 0.9628], ["O", 0.3444, 0.8382, 0.9177], ["O", 0.6456, 0.8171, 0.6468], ["Ga", 0.0018, 0.6765, 0.8411], ["O", 0.984, 0.8166, 0.8635], ["O", 0.858, 0.1142, 0.7817], ["O", 0.8227, 0.8188, 0.6917], ["O", 0.6772, 0.668, 0.8643], ["Ga", 0.5193, 0.01, 0.7201], ["O", 0.1634, 0.3355, 0.6482], ["Ga", 0.3561, 0.0495, 0.6766], ["O", 0.0044, 0.9985, 0.6476], ["O", 0.1698, 0.8428, 0.6474], ["Ga", 0.518, 0.6564, 0.7951], ["O", 0.4628, 0.289, 0.755], ["O", 0.4919, 0.6684, 0.6929], ["O", 0.8709, 0.3768, 0.9143], ["O", 0.3087, 0.1624, 0.803], ["O", 0.1488, 0.3183, 0.9627], ["O", 0.0079, 0.5267, 0.6459], ["O", 0.3349, 0.6777, 0.963], ["O", 0.4643, 0.1777, 0.9158], ["Ga", 0.6748, 0.6683, 0.9063], ["O", 0.5249, 0.3335, 0.865], ["Ga", 0.8544, 0.9278, 0.7807], ["O", 0.4971, 0.9283, 0.8501], ["Ga", 0.5016, 0.8287, 0.9376], ["O", 0.8452, 0.1658, 0.9625], ["O", 0.3274, 0.6719, 0.6475], ["O", 0.8738, 0.5045, 0.8632], ["O", 0.8444, 0.8357, 0.9158], ["O", 0.8436, 0.6555, 0.9634], ["Ga", 0.3285, 0.4941, 0.9062], ["Ga", 0.0201, 0.2982, 0.7835], ["Ga", 0.4289, 0.1213, 0.7763], ["O", 0.6476, 0.9756, 0.6991], ["O", 0.6641, 0.9629, 0.9142], ["O", 0.8252, 0.4153, 0.705], ["O", 0.9024, 0.3592, 0.8017], ["O", 0.5009, 0.6594, 0.9162], ["O", 0.4882, 0.5152, 0.6482], ["O", 0.701, 0.7969, 0.8082], ["Ga", 0.627, 0.3491, 0.7246], ["O", 0.0053, 0.498, 0.9637], ["O", 0.9796, 0.9604, 0.8166], ["Ga", 0.1749, 0.7006, 0.6727], ["O", 0.1774, 0.0127, 0.9162], ["Ga", 0.3214, 0.7907, 0.8345], ["Ga", 0.3284, 0.179, 0.8862], ["Ga", 0.0149, 0.8358, 0.9049], ["O", 0.0422, 0.3738, 0.7444], ["O", 0.3604, 0.8754, 0.6938], ["O", 0.8265, 0.009, 0.8616], ["O", 0.3169, 0.3154, 0.9153]]}, "definitions": "The barrier for holes is the channel's valence edge less the insulator's, and that for electrons is the insulator's conduction edge less the channel's. By our own rule, the glass's valence edge passes over one filled level for every 20 anions, which in oxides usually puts it 0.2 to 0.7 eV under the highest, and with nitrogen can put it further. Its conduction edge passes over up to as many empty levels that are spread over fewer than ten atoms.", "run_times": ["r²SCAN and HSE06 on the channel's crystal (8 atoms): 8 s on 16 vCPUs (Intel Xeon).", "melt, quench and vibrations of the glass with PET-MAD, 6 runs (125 atoms): 2,142 to 2,286 s each on 4 vCPUs (AMD EPYC).", "r²SCAN relaxation of the glass in the DFT code, 6 runs (125 atoms): 135 to 645 s each on 16 vCPUs (AMD EPYC, Intel Xeon).", "levels of the glass in the DFT code, once with HSE06 and twice with dielectric-dependent PBE0, 6 runs (125 atoms): 434 to 827 s each on 16 vCPUs (AMD EPYC).", "melt and quench of the insulator on the channel with PET-MAD, 10 runs (295 atoms): 834 to 2,271 s each on 16 vCPUs (AMD EPYC, Intel Xeon).", "r²SCAN relaxation of the stack in the DFT code, 10 runs (391 atoms): 189 to 667 s each on 16 vCPUs (AMD EPYC, Intel Xeon)."]}